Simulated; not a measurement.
{"formula": "La2Cu2O5", "space_group": "C2/c", "property": "surface energy and band edges", "of": {"face": "(0 0 1)", "termination": "Cu, with CuO2 at 0.23 Å beneath it as cut"}, "method": {"name": "r²SCAN on a slab, with HSE06 for the band edges that are marked so", "program": "dft", "known_error": "Magnets with a gap are untested, and on ten faces of other crystals ionisation energies were on average 0.8 eV too low in r²SCAN and 0.4 eV off in HSE06, and up to 1.7 and 1.1 too low."}, "notes": ["The slab was started in the crystal's magnetic order, and no other was tried at the face.", "The band edges are the crystal's own, and leave out the face's states in the gap.", "The moments are sizes, for each element's outermost atoms, however deep those lie. Each is within a sphere whose radius is about 0.4 of its atom's shortest bond, so a change in that bond at the face changes the value by that alone.", "The cut breaks 15.4 Cu–O (1.90 to 2.01 Å) bonds per nm², for the two new faces together.", "The slab's atoms weren't shaken in DFT, so any distortion that orders the orbitals at the face may have been missed. In our tests with a U on six faces whose ions have a choice of orbitals, shaking lowered two surface energies, by 12 and 23%.", "The slab is bare and stoichiometric. A learned potential (PET-OMat) chose its cut and starting positions, from which r²SCAN relaxed it, with its middle held. A reconstruction may have been missed.", "The remaining notes are on the crystal's structure and ground state.", "A real form can lie above another if it is made at high pressure or temperature. DFT can also misrank two forms, as r²SCAN puts rutile above anatase, and hcp Co above bcc.", "r²SCAN can choose the wrong magnetic order, or give one to a crystal that really has none."], "caution": "Some of these results are doubtful; see the notes after them.", "structure": {"cell": {"a": 13.886, "b": 3.752, "c": 27.433, "beta": 102.6}, "sites": [["La", "8f", 0.1235, 0.2439, 0.4023], ["La", "8f", 0.1371, 0.2768, 0.2683], ["La", "8f", 0.1538, 0.2947, 0.1353], ["Cu", "8f", 0.0069, 0.2288, 0.6806], ["Cu", "8f", 0.0137, 0.2537, 0.5392], ["Cu", "8f", 0.1845, 0.1212, 0.0288], ["O", "4e", 0, 0.7721, 0.25], ["O", "8f", 0.0076, 0.272, 0.1808], ["O", "8f", 0.0119, 0.2415, 0.6098], ["O", "8f", 0.0406, 0.245, 0.035], ["O", "8f", 0.1726, 0.2767, 0.9618], ["O", "8f", 0.1716, 0.1962, 0.8378], ["O", "8f", 0.1874, 0.2095, 0.7084], ["O", "8f", 0.2029, 0.1868, 0.5863]], "relaxed_in": "r²SCAN", "starting_structure": "a calculated one from the Materials Project", "slab": {"atoms": 216, "thickness_A": 53.5, "surface_cell": {"a": 7.19, "b": 7.5, "gamma": 105.1}}}, "values": {"surface_energy_J_per_m2": 0.98, "ionisation_energy_eV": 5.17, "electron_affinity_eV": 4.45, "ionisation_energy_hse06_eV": 5.44, "electron_affinity_hse06_eV": 2.83, "gap_at_face_eV": 0.28, "empty_surface_states_below_conduction_bottom_eV": 0.43, "tensile_surface_stress_averaged_over_directions_N_per_m": 0.6, "outer_atoms_move_out_from_slab_middle_A": {"Cu": -0.26}, "moment_within_spheres_of_topmost_atoms_μB": {"Cu": 0.51}, "their_moment_within_spheres_in_the_crystal_μB": {"Cu": 0.59}}, "ground_state": {"method": "r²SCAN", "program": "dft", "energy_above_hull_meV_per_atom": 33, "magnetic_order": "antiferromagnetic"}, "notes_on_the_results": {"notes": ["HSE06 changes the step in potential across the face by 0.8 eV, far more than usual, so its band edges are less sure.", "The remaining notes are on the crystal's structure and ground state.", "Another structure of this formula, a measured one (COD 2005541) in space group Pbam, lies 18 meV per atom below the crystal.", "Without a U, the gap in r²SCAN of a compound with moments on an open d shell can be several times too narrow."]}, "run_times": {"this_property": ["The learned potential PET-OMat, first guess at the structure, which DFT may not use (108 atoms): 13 s on 4 vCPUs (Intel Xeon).", "The learned potential PET-OMat, screening and relaxations of candidate slabs, 2 runs: 16 s (at most 96 atoms) and 4.2 min (at most 200 atoms, 1 face) on 16 vCPUs (AMD EPYC).", "r²SCAN relaxation in a fixed cell, 2 runs (12 k-points, spin-polarised, cell with vacuum): 3.9 min (108 atoms, 7 steps) and 15 min (216 atoms, 6 steps) on 16 vCPUs (AMD EPYC).", "r²SCAN single point, 4 runs (spin-polarised): from 1.7 min (108 atoms, 9 k-points, cell with vacuum) to 12 min (216 atoms, 16 k-points, cell with vacuum) on 16 vCPUs (AMD EPYC), summing to 19 min.", "r²SCAN single point with band energies, 3 runs (spin-polarised): from 38 s (108 atoms, 9 k-points, bands at 1 k-point) to 23 min (216 atoms, 16 k-points, bands at 20 k-points, cell with vacuum) on 16 vCPUs (AMD EPYC), summing to 25 min.", "HSE06 single point with band energies (108 atoms, 9 k-points, bands at 3 k-points, spin-polarised): 5.6 min on 32 vCPUs (AMD EPYC).", "HSE06 single point (108 atoms, 9 k-points, spin-polarised, cell with vacuum): 17 min on 32 vCPUs (Intel Xeon).", "Together these used 30 vCPU-hours."]}}